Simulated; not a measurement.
{"formula": "Er6Ni2Ga", "space_group": "Immm", "property": "optical response and colour of a metal", "method": {"name": "r²SCAN", "program": "our DFT code", "known_error": "In our tests on 21 metals, its reflectance near 633 nm missed the measured one by 4 percentage points in the median, but by 19 to 28 in copper, TiN and AuAl₂, and in an earlier test by 38 in VN."}, "notes": ["The spectrum is that of independent particles, without local fields or spin–orbit coupling. The free electrons' damping isn't calculated, but taken as 0.1 eV. The transitions between bands are smeared by 0.1 eV, and their lifetimes, which would smooth peaks and dips, are left out.", "A reflectance is a flat surface's at normal incidence, and the colour is that of its mirror reflection in daylight. They and ε are means over polarisations. The film is free-standing and has that mean ε, and the sunlight is AM1.5G. The sphere is far smaller than the wavelength, and a value for a range is a mean over photon energy.", "The 4f electrons of Er are held in the core, so every transition from or to them is missing.", "The lowest plasmon is taken as the first energy at which ε₁ rises through zero with an ε₂ under 2, or under 5 if that zero is sharp. The strongest peak of energy loss can lie far higher. Over 8 eV ε₁ often grazes zero, so the plasmon can be many eV wide, and another zero could have counted. Its energy hasn't been tested against measurement.", "The remaining notes are on the crystal's structure and ground state.", "Er is calculated as trivalent, with its 4f electrons held in the core, so their moment and levels are left out. Its PAW file is pslibrary's, regenerated with an added f projector that was set by agreement with VASP."], "structure": {"cell": {"a": 9.156, "b": 9.447, "c": 9.737}, "sites": [["Er", "8l", 0, 0.3031, 0.2352], ["Er", "8m", 0.1939, 0, 0.1727], ["Er", "8n", 0.2841, 0.3204, 0], ["Ni", "4g", 0, 0.1507, 0], ["Ni", "4i", 0, 0, 0.3781], ["Ga", "2b", 0, 0.5, 0.5], ["Ga", "2d", 0.5, 0, 0.5]], "relaxed_in": "r²SCAN", "starting_structure": "a calculated one from the Materials Project"}, "values": {"unscreened_plasma_energy_of_free_electrons_eV": 1.81, "least_unscreened_plasma_energy_over_polarisations_eV": 1.63, "polarisation_of_plasmon_and_onset": "along a", "lowest_plasmon_eV": 13.58, "interband_onset_eV": null, "reflectance_percent": {"450 nm": 50, "550 nm": 56, "633 nm": 57, "650 nm": 57}, "permittivity_at_633_nm": {"ε1": -3.7, "ε2": 21}, "interband_ε2": {"0.5 eV": 61, "0.75 eV": 44, "1 eV": 40, "1.25 eV": 31, "1.5 eV": 28, "2 eV": 20, "3 eV": 12, "5 eV": 5.6}, "plasmonic_quality_−ε1/ε2_at_633_nm": 0.17, "colour_CIELAB": {"L*": 79, "a*": 0, "b*": 5, "C*": 5}, "sunlight_absorbed_by_an_opaque_piece_percent": 42, "daylight_through_a_10_nm_film_percent": 26, "width_of_hyperbolic_range_eV": 0.0, "absorption_of_a_small_sphere_in_water_um2_per_um3": {"400 to 700 nm": 18, "700 to 1350 nm": 5.0}, "mean_interband_ε2_from_800_to_2500_nm": 39}, "ground_state": {"method": "r²SCAN", "program": "our DFT code", "energy_above_hull_meV_per_atom": 0, "magnetic_order_without_4f_moments": "none"}, "notes_on_the_results": {"notes": ["The free electrons' plasma energy is 1.81 eV (2.1 along a, 1.6 along b and 1.7 along c). The plasmon is given for light polarised along a, where the crystal conducts best. That polarisation's ε₁ first rises through zero at 0.82 eV, but with an ε₂ of 36 that is too damped to count as a plasmon. The lowest zero that is sharp, or has little loss, is the plasmon at 13.58 eV.", "For light polarised along a, the ε₂ of the transitions between bands is already over 1 at 0.3 eV, the lowest energy that is looked at, so no onset is given. A clear window, in which it stays under 1 just above the plasmon, is looked for only where the plasmon lies under 5 eV.", "At 633 nm, depending on the polarisation, it reflects 53% along a, 57% along b and 63% along c, a contrast of 10 points.", "The absorption of a small sphere of it in water has no strong, clear peak between 0.5 and 5 eV, but rises to 96 μm² per μm³ by 5 eV. The sphere's plasmon needs ε₁ near −3.5 and a small ε₂.", "From 0.95 eV to 1.48 eV, ε₁ is negative for one polarisation and positive for another, and that is the widest of several such stretches. But to count as hyperbolic it has to be larger in size than ε₂ in both, and no such range is 0.05 eV wide. Within that stretch it comes nearest at 1.12 eV, where ε is −0.05 + 28i along a, −5.7 + 37i along b and 6.6 + 42i along c."]}, "run_times": {"this_property": ["Our DFT code, r²SCAN single point with independent-particle optics (18 atoms, 192 k-points, 314 bands, k·p interpolation between the k-points): 2.1 min on 16 vCPUs (AMD EPYC)."]}}